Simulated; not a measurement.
{"formula": "Ba2NH", "space_group": "R-3m", "property": "point defect", "of": {"defect": "La on Ba's site"}, "method": {"name": "HSE06 supercell at one k-point, with the atoms held where r²SCAN left them after a search in PBEsol, and corrected for its size", "program": "VASP 6.6.1, with our DFT code for the band gap and the permittivities, and pydefect 0.10.1 for the correction"}, "notes": ["Charges from +1 to −1 were calculated, in a supercell of 48 atoms whose images lie 10.8 Å apart. There, at one mean-value k-point, away from Γ, VASP relaxed ten defect structures with PBEsol, and then, with r²SCAN, the best at each charge that the defect held. A relaxation stops, often at its first step in the second functional, once it is predicted to gain under 4 meV more in the first or 8 meV in the second, and that gain is counted. One that runs out of steps may have up to 50 meV left. The size correction (after Kumagai and Oba) uses a static permittivity of 15 to 105 by axis.", "Only the nearest neighbours are listed, so longer bonds may be left out.", "A shallow level's depth isn't the hybrid's own, since the model takes its mass and permittivity from the study in r²SCAN.", "The remaining notes are on the crystal's structure and ground state.", "A real form can lie above another if it is made at high pressure or temperature. DFT can also misrank two forms, as r²SCAN puts rutile above anatase, and hcp Co above bcc.", "The gap in r²SCAN is typically 20 to 30% too narrow, by our tests."], "caution": "Some of these results are doubtful; see the notes after them.", "values": {"host_band_gap_eV": 1.98, "stable_charges": [1, 0], "further_charges_may_be_stable": true, "transition_levels": [{"charges": "+1/0", "above_valence_band_eV": 1.98, "below_conduction_band_eV": 0.0, "kind": "shallow donor"}]}, "structure": {"cell": {"a": 4.008, "c": 20.714}, "sites": [["Ba", "6c", 0, 0, 0.2609], ["N", "3a", 0, 0, 0], ["H", "3b", 0, 0, 0.5]], "relaxed_in": "r²SCAN", "starting_structure": "a measured one from the Crystallography Open Database"}, "ground_state": {"method": "r²SCAN", "program": "our DFT code", "energy_above_hull_meV_per_atom": 13, "magnetic_order": "none"}, "notes_on_the_results": {"notes": ["VASP then ran HSE06 on two of the defect's structures and on the perfect cell, with the atoms held. Those are the states that were stable in r²SCAN or might become so, with any other spin that lay lowest in PBEsol but that neither of the two could hold, and the hybrid hasn't tested any other charge. The valence-band top is the perfect cell's highest level, moved by r²SCAN's step from its k-point to the true top, and the gap of 2.0 eV is HSE06's by our DFT code.", "As the Fermi level rises through the gap, the defect's charge goes from +1 to 0. (+1/0) is shallow: no deeper state of its electron was found, and a hydrogen-like model with a calculated band mass of 0.86 free-electron masses binds it by under 0.01 eV. No negative state was found to be stable in the gap.", "Counting from the valence-band top, the study from r²SCAN's energies, in the same gap, has (+1/0) shallow, under 0.01 eV from the conduction-band bottom by a hydrogen-like model.", "At a charge of +1, it has 3 N at 2.38 Å and 3 H at 3.02 to 3.05 Å, where Ba had 3 N at 2.76 Å and 3 H at 3.03 Å.", "In HSE06 some of the charge is in a band at a charge of 0, so that state is left out.", "Where La has a partly filled d or f shell, its levels are less sure, since its structures and spins come from semilocal functionals, and a hybrid too can misplace such a shell. At a charge of −1 the extra electrons spread widely from each of the search's usual starting structures that settled in PBEsol, whose conduction band lies too low. So four distorted starting structures were relaxed again at a k-point where that band lies 0.23 eV higher. None gave a settled structure with those electrons localised in the gap. A DX centre isn't ruled out.", "These further numbers aren't settled. A state at a charge of 0 isn't counted, since some of the charge is in a band. If it is counted, then by HSE06's own states, at +1 and 0, (+1/0) lies 0.06 eV below the conduction-band bottom. The energy of so spread an electron depends on the cell. At its one k-point, the perfect crystal's lowest empty level lies 0.09 eV above the conduction-band bottom, and the electron gains up to 0.11 eV by exchange with itself.", "The remaining notes are on the crystal's structure and ground state.", "The crystal lies 13 meV per atom above another structure of this formula, one from OQMD in space group P-3m1."], "on_the_method": {"known_error": "Twenty donors' levels were 0.13 eV from measured ones on average, but the eight deeper than 0.1 eV were 0.3 off and the worst 1.2."}}, "run_times": {"this_property": ["Our DFT code, r²SCAN single point, 2 runs (4 atoms): 6 s (108 k-points) and 7 s (400 k-points) on 4 vCPUs (AMD EPYC).", "Our DFT code, HSE06 single point with band energies (4 atoms, 196 k-points, bands at 5 k-points): 43 s on 16 vCPUs (AMD EPYC).", "Our DFT code, r²SCAN single point with band energies (4 atoms, 196 k-points, bands at 4 k-points): 6 s on 4 vCPUs (AMD EPYC).", "Our DFT code, r²SCAN DFPT Γ-point phonons, permittivity and Born charges with their ground state (4 atoms, 196 k-points, further k-points of its own for the field's response): 27 s on 4 vCPUs (AMD EPYC).", "Our DFT code, r²SCAN DFPT Γ-point phonons with their ground state (4 atoms, 784 k-points): 12 s on 16 vCPUs (AMD EPYC).", "pydefect, finite-size charge corrections, 10 runs: 2 to 3 s each on 4 vCPUs (AMD EPYC), summing to 22 s.", "Its runs, timed or not, include those on the perfect crystal, and the semilocal search for the defect's structures."]}}